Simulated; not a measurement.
{"formula": "Ca2LuWO6", "space_group": "C2/m", "property": "effective masses", "method": {"name": "r²SCAN+U without spin–orbit coupling or phonons, as the bare bands' conductivity masses, averaged over each edge's carriers at 300 K", "program": "The DFT code and BoltzTraP2 26.3.1"}, "notes": ["A carrier's mass is the harmonic mean over directions.", "The distance to the next band is the least at one k-point, among the states within 0.1 eV of the edge.", "The masses are averaged over magnetic domains.", "Spin–orbit coupling on its heavy atoms can change the masses markedly.", "r²SCAN puts lutetium's filled 4f level too high, so it may form the valence top here or mix into it, where a real crystal's doesn't.", "The moments are held in their order, which a real crystal may have lost at 300 K. Another order, even of nearly the same energy, can halve or double a heavy mass.", "Values are capped at 50 mₑ. A heavier mass is only rough, and the interpolation's noise can make it far too light.", "These masses can depend strongly on the U, and with the same U two codes differed by a quarter in one of our tests. Real carriers in such a crystal may hop as small polarons, which are left out.", "The remaining notes are on the crystal's structure and ground state.", "The gap in r²SCAN+U may be too narrow, but a U on Mo or W can also open a gap in a crystal that is really a metal.", "The magnetic orders were compared without spin–orbit coupling, which is strong on W, and can change which is lowest.", "r²SCAN+U can choose the wrong magnetic order, or give one to a crystal that really has none.", "A U can give moments to a compound with one d electron that really has none, as it does the metal SrVO₃, and VO₂, whose ions really pair."], "caution": "Some of these results are doubtful; see the notes after them.", "values": {"electron_mass_mₑ": 1.2, "electron_masses_by_direction_mₑ": {"at 4° from the normal to the bc plane": 0.87, "along b": 1.4, "at 4° from c": 1.5}, "electron_density_of_states_mass_mₑ": 2.4, "effective_density_of_conduction_states_at_300_K_per_cm3": 9.6e+19, "distance_to_the_next_conduction_band_of_its_spin_eV": 0.11, "hole_mass_mₑ": 5.3, "hole_masses_by_direction_mₑ": {"along c": 3.3, "along b": 4.0, "normal to the bc plane": "over 50"}, "hole_density_of_states_mass_mₑ": 8.2, "effective_density_of_valence_states_at_300_K_per_cm3": 5.9e+20, "distance_to_the_next_valence_band_of_its_spin_eV": 2.07}, "structure": {"cell": {"a": 9.683, "b": 5.751, "c": 5.672, "beta": 125.28}, "sites": [["Ca", "4i", 0.2484, 0, 0.718], ["Lu", "2a", 0, 0, 0], ["W", "2d", 0, 0.5, 0.5], ["O", "4i", 0.2712, 0, 0.1566], ["O", "8j", 0.0657, 0.2582, 0.3264]], "relaxed_in": "r²SCAN+U (U = 3 eV on W)", "starting_structure": "a calculated one from the Alexandria database"}, "ground_state": {"method": "r²SCAN+U", "program": "dft", "energy_above_hull_meV_per_atom": 61, "magnetic_order": "antiferromagnetic"}, "notes_on_the_results": {"notes": ["Holes: 3.30 mₑ along c, 4.00 along b and 68 normal to the bc plane, with a harmonic mean of 5.28. Their density-of-states mass, with all bands and valleys, is 8.17 mₑ. At the edge's own wavevector, the next band of its spin lies 2.28 eV lower. Among the states within 0.1 eV of the edge, that vertical distance falls to about 2.07 eV.", "The magnetic cell is twice as large as the crystal's primitive cell. That folds the bands, so the next band can be the same one, brought from another wavevector.", "The remaining notes are on the crystal's structure and ground state.", "The lowest calculated mixture of competing phases rests on the fitted energy of W, with which that metal's compounds are usually off by 0.1 eV for each of its atoms, and seldom by over 0.3. Alloys and other metal-rich compounds of W are left out in r²SCAN+U, and one of them might lower the mixture."], "on_the_method": {"known_error": "We have no test on magnets or on bands as narrow as its holes', whose masses depend strongly on the functional and the U, and whose real carriers often hop as small polarons."}}, "run_times": {"this_property": ["r²SCAN+U single point with band energies, 5 runs (20 atoms, 192 k-points, spin-polarised): from 38 s (bands at 110 k-points) to 1.8 min (bands at 320 k-points) on 16 vCPUs, summing to 5.4 min.", "BoltzTraP2, band interpolation and Boltzmann transport (20 atoms, 8 bands, 638 irreducible k-points): 9 s on 4 vCPUs (AMD EPYC).", "Together these used 87 vCPU-minutes."]}}